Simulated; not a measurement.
{"formula": "Zn4MnTe5", "space_group": "Cm", "property": "relaxed structure and formation energy", "method": {"name": "r²SCAN+rVV10", "program": "dft"}, "notes": ["A learned potential took the relaxation's first steps, and DFT finished it. No distortion of lower symmetry was looked for, except any that an order of spins or orbitals brings, so the crystal may be unstable against one.", "The values with spin–orbit coupling rest on a further run, with no atom moved and the spins started along c. All the others leave it out.", "The hull is built from a list of measured and predicted phases of these elements, in the same method. Most of those were relaxed by a learned potential and then loosely by DFT, which in a few left the potential's cell as it was.", "In our tests the cohesive energies of 22 transition metals missed by 0.4 eV per atom on average, and a compound carries its elements' errors in proportion.", "A label such as Zn1 counts that element's sites, in the structure's order.", "The formation energy is relative to hcp Zn, antiferromagnetic δ-Mn (lower in r²SCAN+rVV10 than its usual form) and trigonal Te.", "Its gap is called direct or indirect in the zone of the magnetic cell, which is twice as large as the crystal's primitive cell and folds its bands.", "Without a U, the gap in r²SCAN+rVV10 of a compound with moments on an open d shell can be several times too narrow.", "With spin–orbit coupling a gap in r²SCAN+rVV10 is usually too narrow, so it needn't be nearer the real one than the gap without.", "r²SCAN+rVV10 can choose the wrong magnetic order, or give one to a crystal that really has none."], "caution": "Some of these results are doubtful; see the notes after them.", "values": {"formation_energy_eV_per_atom": -0.53, "energy_above_hull_meV_per_atom": 11, "cohesive_energy_eV_per_atom": 2.8, "band_gap_eV": 1.94, "gap_is_direct": false, "least_direct_gap_eV": 1.95, "density_g_per_cm3": 5.53, "volume_Å3_per_atom": 28.66, "magnetic_order": "antiferromagnetic", "kind_of_order_is_decided_in_this_method": true, "net_moment_μB_per_formula_unit": 0.0, "formation_energy_with_spin_orbit_eV_per_atom": -0.521, "band_gap_with_spin_orbit_eV": 1.73, "dimensions_of_bonding": 3, "is_polar": true, "nearest_neighbours_Å": {"Zn–Te": 2.63, "Mn–Te": 2.7}, "neighbours": {"Zn1, Zn2, Zn3 and Zn4": "4 Te at 2.63 to 2.64 Å [ZnTe₄ tetrahedron]", "Mn": "4 Te (2 at 2.70 and 2 at 2.71 Å) [MnTe₄ tetrahedron]", "Te1 and Te5": "3 Zn at 2.63 to 2.64 Å and 1 Mn at 2.71 Å", "Te2": "2 Zn at 2.64 Å and 2 Mn at 2.70 Å", "Te3 and Te4": "4 Zn at 2.63 to 2.64 Å"}, "lowest_mixture_of_other_formulas": [{"formula": "ZnTe", "space_group": "F-43m", "share_of_atoms": 0.8, "formation_energy_eV_per_atom": -0.534, "structure_is_from": "the Materials Project"}, {"formula": "MnTe", "space_group": "P4/nmm", "share_of_atoms": 0.2, "formation_energy_eV_per_atom": -0.568, "structure_is_from": "our own calculations"}], "energy_above_that_mixture_meV_per_atom": 11}, "structure": {"cell": {"a": 14.362, "b": 4.313, "c": 10.618, "beta": 119.38}, "sites": [["Zn", "2a", 0, 0, 0], ["Zn", "2a", 0.1998, 0, 0.7959], ["Zn", "2a", 0.403, 0, 0.6063], ["Zn", "2a", 0.6041, 0, 0.4026], ["Mn", "2a", 0.802, 0, 0.2013], ["Te", "2a", 0.0065, 0, 0.2525], ["Te", "2a", 0.1969, 0, 0.0425], ["Te", "2a", 0.4003, 0, 0.8526], ["Te", "2a", 0.6002, 0, 0.6486], ["Te", "2a", 0.8039, 0, 0.458]], "relaxed_in": "r²SCAN+rVV10", "before_relaxation": {"source": "a guess, made by putting other elements into another crystal's structure, and relaxing or resizing it with learned potentials", "space_group": "Cm", "cell": {"a": 14.443, "b": 4.351, "c": 10.676, "beta": 119.34}, "sites": [["Zn", "2a", 0, 0, 0], ["Zn", "2a", 0.1983, 0, 0.7959], ["Zn", "2a", 0.4033, 0, 0.6083], ["Zn", "2a", 0.6061, 0, 0.404], ["Mn", "2a", 0.8033, 0, 0.2018], ["Te", "2a", 0.0084, 0, 0.2541], ["Te", "2a", 0.1968, 0, 0.0429], ["Te", "2a", 0.3995, 0, 0.8533], ["Te", "2a", 0.6002, 0, 0.649], ["Te", "2a", 0.8057, 0, 0.4593]]}}, "notes_on_the_results": {"notes": ["Through their 4 Te, Zn1 and Zn4 each share corners with 9 Zn (Zn–Te–Zn 109 to 112°) and 3 Mn. Through their 4 Te, Zn2 and Zn3 each share corners with 10 Zn (Zn–Te–Zn 109 to 112°) and 2 Mn. Through its 4 Te, Mn shares corners with 10 Zn and 2 Mn (Mn–Te–Mn 106°).", "The MnTe in the mixture lies 12 meV per atom below its usual form, which is in space group P6_3/mmc (COD 1537607).", "Another structure of this formula, one built by analogy with a form of Cd₄MnTe₅, in space group I-4, lies 2 meV per atom above the crystal, which counts as a tie, and has nearly the same volume.", "The relaxed crystal is itself among the listed phases, one built by analogy with a form of Zn₄MnSe₅.", "Its band edges weren't searched for again with spin–orbit coupling, so its gap with that may be too wide."], "on_the_method": {"known_error": "On compounds with a large volume per atom in our tests, it missed measured formation enthalpies by 0.06 eV per atom and volumes by 1.7% on average. Its competing phases and elements may have used any of our builds. Put on one zero, their energies agreed within 0.13 meV per atom in nine of ten, but about one magnetic run in fifty ended in another state."}}, "run_times": {"relaxation_and_ground_state": ["The learned potential PET-OMat, first guess at the structure, which DFT may not use (10 atoms): 10 s on 4 vCPUs (Intel Xeon).", "r²SCAN+rVV10 single point, 4 runs (10 atoms, spin-polarised): from 21 s (36 k-points, light settings) to 25 s (48 k-points, light settings) on 4 vCPUs (AMD EPYC), summing to 93 s.", "r²SCAN+rVV10 single point, 6 runs (spin-polarised): from 9 s (20 atoms, 18 k-points, light settings) to 38 s (20 atoms, 80 k-points) on 16 vCPUs (AMD EPYC), summing to 1.7 min.", "r²SCAN+rVV10 relaxation, 2 runs (spin-polarised, 4 steps): 13 s (10 atoms, 36 k-points) and 21 s (20 atoms, 18 k-points) on 16 vCPUs (AMD EPYC).", "r²SCAN+rVV10 single point with band energies, 3 runs (20 atoms, spin-polarised): from 18 s (12 k-points, bands at 12 k-points) to 2.3 min (80 k-points, bands at 106 k-points) on 16 vCPUs (AMD EPYC), summing to 3.7 min.", "r²SCAN+rVV10+SOC single point with band energies (20 atoms, 12 k-points, bands at 12 k-points): 49 s on 16 vCPUs (AMD EPYC).", "Together these used 1.9 vCPU-hours."]}}